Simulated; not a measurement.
{"formula": "C7H8O2", "space_group": "P2_1/c", "property": "refractive index and optical absorption", "method": {"name": "r²SCAN+rVV10 by independent particles, moved to HSE06's gap, without excitons, local fields, phonons or spin–orbit coupling", "program": "dft", "known_error": "In our tests on three crystals of molecules or rare-gas atoms the refractive index was 6 to 9% too high, partly because their relaxed cells are denser than the measured ones."}, "notes": ["Local fields, which are strong in a molecule or a molecular ion, would lower the index most along its bonds, and can halve the birefringence, though they hardly changed a carbonate's.", "The onsets rest on HSE06's gap, which is too narrow in such crystals, and leave out excitons, which lower a real edge and so take back much of that error, or reverse it. In our two tests, that gap lay 0.3 and 0.4 eV above the measured edge of absorption.", "Coordinates of k are in the reciprocal axes of the conventional cell.", "The remaining notes are on the crystal's structure and ground state.", "In a crystal of molecules, the gap in r²SCAN+rVV10 was typically 35 to 45% narrower than by G₀W₀ in our tests."], "values": {"refractive_index_at_long_wavelengths": 1.64, "electronic_permittivity": 2.7, "refractive_index_at_589_nm": 1.66, "refractive_index_at_589_nm_by_polarisation": {"nearly perpendicular to the ab plane": 1.58, "at 4° from a": 1.67, "along b": 1.72}, "birefringence_at_long_wavelengths": 0.13, "birefringence_at_589_nm": 0.139, "abbe_number": 58, "onset_of_direct_absorption_at_1_per_μm_eV": 6.31, "onset_above_band_gap_eV": 0.13, "onset_of_direct_absorption_at_10_per_μm_eV": 6.93, "direct_absorption_at_589_nm_per_μm": 0, "efficiency_of_an_ideal_solar_cell_0.5_μm_thick_by_direct_absorption_percent": 0.0}, "structure": {"cell": {"a": 9.802, "b": 8.08, "c": 7.479, "beta": 108.11}, "sites": [["C", "4e", 0.0655, 0.0359, 0.2642], ["C", "4e", 0.1591, 0.5976, 0.7281], ["C", "4e", 0.2323, 0.2513, 0.2397], ["C", "4e", 0.2722, 0.6812, 0.892], ["C", "4e", 0.3111, 0.5451, 0.7871], ["C", "4e", 0.3494, 0.1308, 0.3221], ["C", "4e", 0.4062, 0.0245, 0.1885], ["H", "4e", 0.0483, 0.5171, 0.3067], ["H", "4e", 0.083, 0.0539, 0.4142], ["H", "4e", 0.1168, 0.6702, 0.6009], ["H", "4e", 0.2701, 0.6552, 0.0332], ["H", "4e", 0.3008, 0.6935, 0.3658], ["H", "4e", 0.3626, 0.0462, 0.0384], ["H", "4e", 0.4299, 0.1726, 0.4496], ["H", "4e", 0.5201, -0.0033, 0.2401], ["O", "4e", 0.0966, 0.1965, 0.1895], ["O", "4e", 0.253, 0.103, 0.7138]], "relaxed_in": "r²SCAN+rVV10", "starting_structure": "a measured one from the Crystallography Open Database"}, "ground_state": {"method": "r²SCAN+rVV10", "program": "dft", "energy_above_hull_meV_per_atom": 294, "magnetic_order": "none"}, "notes_on_the_results": {"notes": ["Every transition is moved up by 1.29 eV, which makes the least direct gap 6.18 eV, as in HSE06. That is also its band gap.", "The transition across r²SCAN+rVV10's least direct gap, at the zone-boundary point k = (0.5, 0, 0), is forbidden or nearly so: its Kane energy 2|p|²/m is under 0.01 eV. The first transition at that point whose mean Kane energy is 1 eV or more lies 1.26 eV higher.", "The polarisations' onsets lie close together: their spread, from where one reaches 1 per μm to where all do, is 0.03 eV.", "Up to 13 eV, the mean ε₂, smoothed by 0.1 eV, has peaks of 1.6 at 7.2 eV, 0.82 at 8.0 eV, 2.7 at 10.5 eV and 2.9 at 12.4 eV.", "The remaining notes are on the crystal's structure and ground state.", "Its volume ends 7% smaller than in the measured structure from which it began. The calculation leaves out thermal and zero-point expansion."]}, "run_times": {"this_property": ["HSE06 single point with band energies (68 atoms, 12 k-points, bands at 6 k-points): 69 s on 16 vCPUs (Intel Xeon).", "r²SCAN+rVV10 single point with independent-particle optics (68 atoms, 30 k-points, 244 bands, k·p interpolation between the k-points): 54 s on 16 vCPUs (Intel Xeon).", "r²SCAN+rVV10 single point with independent-particle optics (68 atoms, 30 k-points, 1 k-point for the optics, 104 empty bands): 31 s on 16 vCPUs (Intel Xeon).", "Together these used 41 vCPU-minutes."]}}